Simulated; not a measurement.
{"formula": "Sr2CuO2F2", "space_group": "I4/mmm", "property": "altermagnetism and spin splitting", "method": {"name": "r²SCAN+U (U = 3 eV on Cu)", "program": "dft", "known_error": "Its classing of a given order agreed with a second analysis for all 137 antiferromagnets in our tests, so it is as sure as the calculated order and structure."}, "notes": ["In the calculated order, spins are opposed in all of the Cu–Cu pairs at 3.85 Å and in none at 5.44 Å. The real crystal's pattern can be another.", "The remaining notes are on the crystal's structure and ground state.", "In our tests on ten oxides and oxychlorides of divalent Cu, the gap in r²SCAN with a U missed measured ones by 0.4 eV on average, and was from 1.0 too narrow to 0.4 too wide.", "r²SCAN+U can choose the wrong magnetic order, or give one to a crystal that really has none."], "caution": "The crystal's structure or ground state is in some doubt; see the notes after the results.", "structure": {"cell": {"a": 3.846, "c": 13.406}, "sites": [["Sr", "4e", 0, 0, 0.3735], ["Cu", "2a", 0, 0, 0], ["O", "4c", 0, 0.5, 0], ["F", "4e", 0, 0, 0.1892]], "relaxed_in": "r²SCAN+U (U = 3 eV on Cu)", "starting_structure": "a calculated one from the Open Quantum Materials Database"}, "values": {"is_altermagnet": false, "largest_spin_moment_within_a_sphere_μB": 0.58}, "ground_state": {"method": "r²SCAN+U", "program": "dft", "energy_above_hull_meV_per_atom": 47, "magnetic_order": "antiferromagnetic"}, "notes_on_the_results": {"notes": ["It isn't an altermagnet, since a translation takes one spin's atoms to the other's, which makes the two spins' bands the same at every k-point. None of the orders that were searched is one.", "The remaining notes are on the crystal's structure and ground state.", "Another structure of this formula, one from the Materials Project in space group I4/mmm too but with its atoms arranged differently, lies 27 meV per atom below the crystal."]}}